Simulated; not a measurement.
{"formula": "ZnMn2O4", "space_group": "I4_1/amd", "property": "the electronic and static permittivities, Born charges and optical vibrations at Γ", "method": {"name": "the dielectric response, starting from the crystal as relaxed in r²SCAN+U (U = 1.7 eV on Mn)", "program": "our DFT code", "run_in": "r²SCAN+U, with HSE06's ε∞", "as_run": ["Our DFT code calculated the vibrations at Γ and the Born charges in r²SCAN+U, from the forces and the Berry phases with atoms moved, for the relaxed crystal, in its magnetic order and averaged over that order's domains. Perturbation theory here doesn't take that functional with spin, so the electronic permittivity is HSE06's, on the same structure. In our tests HSE06's electronic permittivity was 5% below the measured one in MnO, and 7 to 25% below PBEsol+U's in four oxides."], "by_quantity": ["birefringence: HSE06, on the structure from r²SCAN+U, of the electrons alone, at long wavelengths; in size", "electronic permittivity: HSE06, on the structure from r²SCAN+U", "refractive index: HSE06, on the structure from r²SCAN+U, of the electrons alone, at long wavelengths"], "in_general": "Perturbation theory gives the electronic permittivity and, except in most magnets, the Born charges. Where it can't take the ground state's functional, another stands in. Harmonic vibrations give the ions' part. Against measurements, r²SCAN's electronic permittivity was typically 5% off (HSE06's 2%), at worst 31% high or 66% low, and the top frequency 3%. Across 120 crystals, r²SCAN's static permittivity was typically 4% off below 20, and 21% above. Our DFT code gives the electrons' response and force constants. A repeat uses VASP. Our own scripts take slopes where runs give only forces or Berry phases, impose symmetry and sum rules, find the modes, and apply Gonze and Lee's formulas."}, "notes": ["Our DFT code calculated the vibrations at Γ and the Born charges in r²SCAN+U, from the forces and the Berry phases with atoms moved, for the relaxed crystal, in its magnetic order and averaged over that order's domains. Perturbation theory here doesn't take that functional with spin, so the electronic permittivity is HSE06's, on the same structure. In our tests HSE06's electronic permittivity was 5% below the measured one in MnO, and 7 to 25% below PBEsol+U's in four oxides."], "structure": {"origin_choice": 2, "cell": {"a": 5.721, "c": 9.265}, "sites": [["Zn", "4a", 0, 0.75, 0.125], ["Mn", "8d", 0, 0, 0.5], ["O", "16h", 0, 0.0237, 0.2546]], "relaxed_in": "r²SCAN+U (U = 1.7 eV on Mn)", "starting_structure": "a measured one from the Crystallography Open Database"}, "values": {"electronic_permittivity": "4.52 (in HSE06, on the structure from r²SCAN+U)", "static_permittivity": 10.7, "refractive_index": "2.126 (in HSE06, on the structure from r²SCAN+U)", "birefringence": "0.254 (in HSE06, on the structure from r²SCAN+U)", "lowest_optical_vibration_at_Γ_in_cm⁻¹": "128 (in r²SCAN+U)", "highest_vibration_at_Γ_without_the_longitudinal_shift_in_cm⁻¹": "670 (in r²SCAN+U)", "highest_vibration_at_Γ_with_the_longitudinal_shift_in_cm⁻¹": 727}, "notes_on_the_results": {"notes": ["Electronic permittivity ε∞, with the ions held: 4.87 in the plane of a and b and 3.81 along c, with a mean of 4.52. Well below the gap and above the vibrations, the mean gives a refractive index of 2.126, and the birefringence is 0.254, with the lower index for a field along c.", "Born charges in e, as means over directions: Zn +2.36, Mn +2.98 (principal values +2.17, +2.28 and +4.48), O −2.08 (principal values −2.48, −2.11 and −1.64).", "Static permittivity, with the ions free and the cell held: 10.6 in the plane of a and b and 10.9 along c, with a mean of 10.7. Of the 6.16 that the ions add to the mean, 2.29 comes from the vibration at 505 cm⁻¹ (kinetic energy 67% O and 33% Mn), 2.14 from that at 292 cm⁻¹ (72% O and 24% Mn) and 0.54 from that at 257 cm⁻¹ (47% Mn, 37% O and 16% Zn). The lowest vibration that adds 0.1 or more is at 164 cm⁻¹ (57% Mn and 34% Zn), and adds 0.41. The polar vibrations' mean frequency, weighted by what each adds and taken over inverse squares, is 316 cm⁻¹. That leaves out those under 164 cm⁻¹, which together add only 0.09.", "Optical vibrations at Γ, without the longitudinal shift, run from 128 to 670 cm⁻¹, and number 39. The lowest one's kinetic energy is 71% Mn, 17% O and 12% Zn, and the highest one's 100% O. With the field that a long polar wave brings, the highest frequency in any direction is 727 cm⁻¹, and that vibration's kinetic energy is 71% O and 28% Mn.", "For comparison, the crystal was relaxed again and calculated wholly in PBEsol, with a U of 3.9 eV on Mn. Its volume there is the same. That gives a mean electronic permittivity of 5.69 and a static one of 11.7, with the lowest vibration at 125 cm⁻¹."]}, "run_times": {"this_calculation": ["Our DFT code, r²SCAN+U finite-difference Γ-point phonons with their ground state (14 atoms, 5×5×5 k-mesh, spin-polarised): 7.5 min on 16 vCPUs (AMD EPYC).", "Our DFT code, r²SCAN+U single point with Berry-phase polarisation (14 atoms, 5×5×5 k-mesh, spin-polarised): 2.0 min on 4 vCPUs (Intel Xeon).", "Our DFT code, r²SCAN+U single point with Berry-phase polarisation, 11 runs (14 atoms, 5×5×5 k-mesh, spin-polarised): 32 to 71 s each on 16 vCPUs, summing to 7.2 min.", "Our DFT code, HSE06 single point (14 atoms, 3×3×3 k-mesh, spin-polarised): 35 s on 16 vCPUs (AMD EPYC).", "Our DFT code, HSE06 DFPT permittivity and Born charges with their ground state (14 atoms, 3×3×3 k-mesh, spin-polarised): 3.5 min on 16 vCPUs (AMD EPYC).", "Our DFT code, PBEsol+U single point, 4 runs (14 atoms, spin-polarised): from 9 s (32 k-points, light settings) to 17 s (4×4×4 k-mesh) on 4 vCPUs (Intel Xeon), summing to 51 s.", "Our DFT code, PBEsol+U single point (14 atoms, 245 k-points, spin-polarised): 6 s on 16 vCPUs (AMD EPYC).", "Our DFT code, PBEsol+U search for the lowest filling of the orbitals, 2 runs (14 atoms, 16 k-points, spin-polarised, light settings): 7 to 8 s each on 4 vCPUs (Intel Xeon).", "Our DFT code, PBEsol+U relaxation (14 atoms, 4×4×4 k-mesh, spin-polarised, 5 steps): 7 s on 16 vCPUs (AMD EPYC).", "Our DFT code, PBEsol+U single point with band energies, 3 runs (14 atoms, 245 k-points, spin-polarised): from 7 s (bands at 45 k-points) to 20 s (bands at 138 k-points) on 16 vCPUs, summing to 39 s.", "Our DFT code, PBEsol+U DFPT Γ-point phonons, permittivity and Born charges with their ground state (14 atoms, 144 k-points, 288-point k-mesh for the field's response in a reduced basis, spin-polarised): 7.7 min on 16 vCPUs (AMD EPYC).", "Together these used 7.5 vCPU-hours."]}}